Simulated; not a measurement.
{"formula": "CaCu2Si8O20", "space_group": "P-42_1c", "property": "Bader charges", "method": {"name": "r²SCAN, with Bader's analysis of the density", "program": "our DFT code", "known_error": "In our tests on over 100 crystals, our DFT code's and VASP's mean charges of an element differed by 0.01 e in the median, and by about 0.3 e at most, in perchlorates, where our DFT code's match a calculation with all the electrons."}, "notes": ["Sites are numbered by element in the order of the structure's list, and are given only where an element's atoms differ by 0.05 e or more.", "A Bader charge is not an oxidation state: in a salt it's usually smaller, and in an alloy it also counts how the atoms share the space.", "Our own script averages the atoms' charges, and gives any maximum of the density on a bond between two like atoms of a non-metal or metalloid to those atoms.", "The remaining notes are on the crystal's structure and ground state.", "In our tests on oxides and fluorides of Cu or Ag that is beyond divalent, the gap in r²SCAN was typically 45 to 65% narrower than HSE06's, which may itself be too wide."], "values": {"mean_charges_e": {"Ca": 1.67, "Cu": 1.4, "Si": 3.35, "O": -1.56}, "charges_of_unlike_sites_e": {"O1": -1.68, "O2": -1.68, "O3": -1.4, "O4": -1.36, "O5": -1.7}, "mean_basin_volumes_Å3": {"Ca": 11.7, "Cu": 11.7, "Si": 2.7, "O": 16.7}}, "structure": {"cell": {"a": 7.217, "c": 15.182}, "sites": [["Ca", "2a", 0, 0, 0], ["Cu", "4d", 0, 0.5, 0.0872], ["Si", "8e", 0.1846, 0.2572, 0.3534], ["Si", "8e", 0.1825, 0.7448, 0.8531], ["O", "8e", 0.0338, 0.7345, 0.3742], ["O", "8e", 0.0384, 0.2263, 0.8759], ["O", "8e", 0.1005, 0.2687, 0.0817], ["O", "8e", 0.098, 0.7283, 0.5866], ["O", "8e", 0.2119, 0.2247, 0.2487]], "relaxed_in": "r²SCAN", "starting_structure": "a calculated one from the Materials Project"}, "ground_state": {"method": "r²SCAN", "program": "our DFT code", "energy_above_hull_meV_per_atom": 71, "magnetic_order": "none"}, "run_times": {"this_property": ["Our DFT code, r²SCAN single point with Bader charges (62 atoms, 75 k-points): 1.8 min on 16 vCPUs (Intel Xeon)."]}}